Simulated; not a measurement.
{"series": "Capture at the (0/-1) level of Fe on a group-IV site, in several hosts", "what_changes": "the host", "about": "These values are gathered from the members' own records, and the series may have further members that aren't given here. A pair of members is compared in the methods that have both. The methods disagree on it if two put it in opposite orders, each by more than any stated margin, and it's otherwise too close to tell if one is within that margin. Signs are counted likewise. A percentage is null where the mean size is within the margin. Agreement between methods doesn't show that they're right.", "quantities": [{"quantity": "the level above the valence band, in eV", "methods_and_checks": ["DFT, in supercells of 120 to 224 sites, with the screened hybrid HSE06, r²SCAN with 1/ε∞ of exact exchange (DD-r²SCAN), the middle-range hybrid HISS and plain r²SCAN. Each has its own band edges and its own curves, along the line between the two charges' minima. A small v is a vacancy. HSE06's levels passed their lab check, missing 55 measured ones, mostly in Si, Ge and GaN, by 0.13 eV on average (10% of the gap), while HISS's and r²SCAN's failed it. HSE06's differences within a host missed by 0.14 eV, nearly their own mean size, its only three in oxides were about 0.4 eV too shallow, and no gate oxide or silicon nitride was checked."], "members": [{"member": "Fe_Si in SiGe, ordered as zinc blende (the real alloy is random)", "note": "Its own record has further notes.", "HSE06": 0.19, "DD-r²SCAN": 0.23}, {"member": "Fe_Si in silicon", "note": "Its own record has further notes.", "DD-r²SCAN": 0.44}, {"member": "Fe_Si in 3C-SiC", "HSE06": 0.97, "DD-r²SCAN": 1.12, "HISS": 1.09, "r²SCAN": 0.92}, {"member": "Fe_Si in 4H-SiC", "note": "It lies on the hexagonal site of Si.", "HSE06": 0.89, "DD-r²SCAN": 1.03, "HISS": 1.0, "r²SCAN": 0.84}, {"member": "Fe_C in diamond", "note": "Its own record has further notes.", "HSE06": 3.96, "DD-r²SCAN": 4.08, "HISS": 4.21, "r²SCAN": 3.6}]}, {"quantity": "the mean of the two charges' relaxation energies, in eV", "methods_and_checks": ["DFT, in supercells of 120 to 224 sites, with the screened hybrid HSE06, r²SCAN with 1/ε∞ of exact exchange (DD-r²SCAN), the middle-range hybrid HISS and plain r²SCAN. Each has its own band edges and its own curves, along the line between the two charges' minima. A small v is a vacancy. These missed their lab check: 20 in HSE06, mostly in GaN, were too large by 0.17 eV on average (53% of their mean), as an offset and not a factor, though changes within a host were good to 28%."], "members": [{"member": "Fe_Si in SiGe, ordered as zinc blende (the real alloy is random)", "note": "Its own record has further notes. r²SCAN's rests on an extended curve.", "HSE06": 0.05, "DD-r²SCAN": 0.04, "HISS": 0.06, "r²SCAN": 0.03}, {"member": "Fe_Si in silicon", "note": "Its own record has further notes.", "HSE06": 0.08, "DD-r²SCAN": 0.08, "HISS": 0.08, "r²SCAN": 0.06}, {"member": "Fe_Si in 3C-SiC", "HSE06": 0.28, "DD-r²SCAN": 0.29, "r²SCAN": 0.28}, {"member": "Fe_Si in 4H-SiC", "note": "It lies on the hexagonal site of Si.", "HSE06": 0.29, "DD-r²SCAN": 0.29, "r²SCAN": 0.28}, {"member": "Fe_C in diamond", "note": "Its own record has further notes.", "DD-r²SCAN": 0.25, "HISS": 0.29, "r²SCAN": 0.22}]}, {"quantity": "the classical barrier to capturing an electron, in eV, where the level is in the gap and the curves give one under 2.5", "methods_and_checks": ["DFT, in supercells of 120 to 224 sites, with the screened hybrid HSE06, r²SCAN with 1/ε∞ of exact exchange (DD-r²SCAN), the middle-range hybrid HISS and plain r²SCAN. Each has its own band edges and its own curves, along the line between the two charges' minima. A small v is a vacancy. These missed their lab check: half of 16 in HSE06 were 0.12 to 2.3 eV where the measured activation energy is under 0.09, so a high one doesn't show that the real capture is slow."], "members": [{"member": "Fe_Si in SiGe, ordered as zinc blende (the real alloy is random)", "note": "Its own record has further notes. HSE06's, DD-r²SCAN's and r²SCAN's rest on an extended curve."}, {"member": "Fe_Si in silicon", "note": "Its own record has further notes."}, {"member": "Fe_Si in 3C-SiC"}, {"member": "Fe_Si in 4H-SiC", "note": "It lies on the hexagonal site of Si. HSE06's is over 2.5."}, {"member": "Fe_C in diamond", "note": "Its own record has further notes. HSE06's, DD-r²SCAN's, HISS's and r²SCAN's rest on an extended curve."}]}, {"quantity": "the classical barrier to capturing a hole, in eV, where the level is in the gap and the curves give one under 2.5", "methods_and_checks": ["DFT, in supercells of 120 to 224 sites, with the screened hybrid HSE06, r²SCAN with 1/ε∞ of exact exchange (DD-r²SCAN), the middle-range hybrid HISS and plain r²SCAN. Each has its own band edges and its own curves, along the line between the two charges' minima. A small v is a vacancy. These missed their lab check: half of 16 in HSE06 were 0.12 to 2.3 eV where the measured activation energy is under 0.09, so a high one doesn't show that the real capture is slow."], "members": [{"member": "Fe_Si in SiGe, ordered as zinc blende (the real alloy is random)", "note": "Its own record has further notes. HSE06's, DD-r²SCAN's and HISS's rest on an extended curve."}, {"member": "Fe_Si in silicon", "note": "Its own record has further notes. HSE06's, DD-r²SCAN's and HISS's rest on an extended curve."}, {"member": "Fe_Si in 3C-SiC", "note": "HSE06's, DD-r²SCAN's, HISS's and r²SCAN's rest on an extended curve."}, {"member": "Fe_Si in 4H-SiC", "note": "It lies on the hexagonal site of Si. HSE06's, DD-r²SCAN's, HISS's and r²SCAN's rest on an extended curve."}, {"member": "Fe_C in diamond", "note": "Its own record has further notes. HSE06's is over 2.5."}]}]}